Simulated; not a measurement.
{"formula": "BaMgPt2Ga2", "space_group": "P-3m1", "property": "plasma frequency and Fermi velocity", "method": {"name": "r²SCAN", "program": "The DFT code and BoltzTraP2 26.3.1", "known_error": "In our tests on 28 metals, its plasma frequencies missed the measured ones by 13% in the median and were mostly too high, most of all in the magnets Fe and FeSn, at 1.7 and 2.6 times the measured."}, "notes": ["BoltzTraP2 interpolated the bands from 1325 irreducible k-points. The sums over the Fermi surface are at 300 K, without spin–orbit coupling. The plasma frequency is Drude's, unscreened. All electrons are taken to have one mean free path λ, which isn't calculated. Correlations that make electrons heavier are left out."], "values": {"plasma_frequency_eV": 5.43, "rms_fermi_velocity_1e5_m_per_s": 7.41, "resistivity_times_mean_free_path_1e-16_ohm_m2": 13.4, "lowest_plasma_frequency_eV": 1.81, "highest_plasma_frequency_eV": 6.52, "resistivity_times_mean_free_path_along_best_axis_1e-16_ohm_m2": 9.53, "resistivity_times_mean_free_path_along_worst_axis_1e-16_ohm_m2": 75.2}, "structure": {"cell": {"a": 4.415, "c": 7.636}, "sites": [["Ba", "1a", 0, 0, 0], ["Mg", "1b", 0, 0, 0.5], ["Pt", "2d", "1/3", "2/3", 0.3274], ["Ga", "2d", "1/3", "2/3", 0.6775]], "relaxed_in": "r²SCAN", "starting_structure": "a calculated one from the Alexandria database"}, "ground_state": {"method": "r²SCAN", "program": "dft", "energy_above_hull_meV_per_atom": 0, "magnetic_order": "none"}, "notes_on_the_results": {"notes": ["The plasma frequency is 6.52 eV in the ab plane and 1.81 along c, with a root mean square of 5.43. On their own k-mesh, these sums have 0.44 states per eV and atom at the Fermi level.", "The resistivity times λ is 9.53 × 10⁻¹⁶ Ω m² in the ab plane and 75.2 along c, with a harmonic mean of 13.4."]}, "run_times": {"this_property": ["r²SCAN single point with band energies, 2 runs (6 atoms, 375 k-points): 11 s (bands at 76 k-points) and 21 s (bands at 202 k-points) on 4 vCPUs (AMD EPYC).", "r²SCAN single point with band energies, 5 runs (6 atoms, 375 k-points): from 11 s (bands at 320 k-points) to 27 s (bands at 1,325 k-points) on 16 vCPUs, summing to 88 s.", "BoltzTraP2, band interpolation and Boltzmann transport, 4 runs (6 atoms, 4 bands): from 11 s (202 irreducible k-points) to 17 s (1,325 irreducible k-points) on 4 vCPUs (AMD EPYC), summing to 51 s.", "Together these used 29 vCPU-minutes."]}}